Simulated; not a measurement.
{"formula": "Hf3Ni2PtZn3", "space_group": "P-62m", "property": "orbital make-up of the electronic states", "method": {"name": "r²SCAN, with Löwdin's projections of the states", "program": "our DFT code", "known_error": "In our tests on 61 crystals, our DFT code and VASP agreed within 0.05 eV on a centre and 1 point on a share nine times in ten, but another choice of orbitals often changes a share by 10 to 60% of itself, and typically moves a centre by 0.1 eV, or by 0.3 for an early metal's d and 0.7 for a metal's p."}, "notes": ["Our DFT code projects the states on free atoms' orbitals, made orthogonal by Löwdin's method, and our own script averages over energy, so counts and shares are approximate.", "A shell's centre is the mean energy of the middle 80% of its filled states, over all its element's atoms, and its marks are the means around their 10% and 90% points. Its count includes its share of the bonds, so a formally empty shell has one too.", "In our tests against measurement (in arXiv:1505.05245 and arXiv:2007.11150), r²SCAN put the d states of Zn and Cd 1.6 to 3.2 eV too high.", "Energies are from the Fermi level, and states are counted down to −12 eV, or −17 for Hf 5d and Zn 3d. A shell may have gaps between its marks, so its centre is a mean and needn't be a level. Weight in a distant band can pull a mark far out, and the centre too.", "Densities of states are of both spins, and are converged to about 5%, except beside narrow peaks and in dips. Those at the Fermi level are averaged over about 0.1 eV, so beside a steep edge they take in its tail.", "The rest of the states lies in shells that aren't named, such as most elements' outer s, or in no orbital, as between the atoms. Most metals' empty p shells aren't projected on, so their neighbours' counts and shares take in part of that weight.", "These states are calculated without spin–orbit coupling, which would split Hf 5d and Pt 5d."], "structure": {"cell": {"a": 6.913, "c": 3.421}, "sites": [["Hf", "3f", 0.4038, 0, 0], ["Ni", "2d", "1/3", "2/3", 0.5], ["Pt", "1a", 0, 0, 0], ["Zn", "3g", 0.7239, 0, 0.5]], "relaxed_in": "r²SCAN", "starting_structure": "a calculated one from the Open Quantum Materials Database"}, "values": {"filled_shells": {"Hf 5d": {"electrons_per_atom": 3.3, "centre_eV": -2.46, "lower_mark_eV": -5.8, "upper_mark_eV": -0.3}, "Ni 3d": {"electrons_per_atom": 8.8, "centre_eV": -2.32, "lower_mark_eV": -3.2, "upper_mark_eV": -1.3}, "Pt 5d": {"electrons_per_atom": 9.1, "centre_eV": -3.84, "lower_mark_eV": -6.1, "upper_mark_eV": -2.3}, "Zn 3d": {"electrons_per_atom": 9.9, "centre_eV": -7.35, "lower_mark_eV": -7.6, "upper_mark_eV": -6.8}}, "states_at_the_fermi_level_per_eV_per_atom": 0.57, "mean_states_per_eV_per_atom_in_ranges_from_the_fermi_level": {"−1.5 to 0 eV": 0.6, "−0.3 to 0 eV": 0.64, "0 to 0.3 eV": 0.57, "0 to 1.5 eV": 0.47}, "shares_at_the_fermi_level_percent": {"Hf 5d": 49, "Ni 3d": 14, "Pt 5d": 4, "Zn 3d": 1, "the rest": 32}, "states_at_the_fermi_level_per_eV_per_atom_of_its_element": {"Hf 5d": 0.84, "Ni 3d": 0.36, "Pt 5d": 0.18, "Zn 3d": 0.012}}, "ground_state": {"method": "r²SCAN", "program": "our DFT code", "energy_above_hull_meV_per_atom": 33, "magnetic_order": "none"}, "notes_on_the_results": {"notes": ["Within 1.5 eV of the Fermi level the density of states, per eV and atom and averaged over about 0.1 eV, is highest (0.73) at −0.30 eV. Within 1.5 eV of the Fermi level it is lowest (0.27) at +1.25 eV."]}, "run_times": {"this_property": ["Our DFT code, r²SCAN single point with density of states (9 atoms, 360 k-points, 2,299-point k-mesh for the density of states): 1.7 min on 4 vCPUs (AMD EPYC)."]}}